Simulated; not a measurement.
{"formula": "CaMg30NiO32", "space_group": "P4/mmm", "property": "electric field gradients and quadrupole couplings", "method": {"name": "r²SCAN+U (U = 2.4 eV on Ni)", "program": "our DFT code", "known_error": "In our tests on 74 crystals, none a known magnet or with a U, 83 quadrupole couplings lay typically 10% from the measured ones, but small ones can be far off, and in four salts with nearly degenerate d orbitals Fe's Mössbauer splittings were mostly 1.6 to 3 times too large."}, "notes": ["The gradients are for atoms at rest. Vzz is the tensor's principal value of largest size. A coupling is the size of eQVzz/h, for the isotope's tabulated quadrupole moment Q (Stone, IAEA, INDC(NDS)-0833, 2021). A site's number counts its element's sites in the structure's order.", "The gradient at Ni is less sure than the known error says. In our repeats of gradients over 0.3 × 10²¹ V/m² that passed our other checks, our DFT code's and VASP's sizes differed by over a quarter at 17 of 48 sites of Ni and 12 of 44 of Ir, against 4% of all others.", "The gradients are those of the magnetic state, whose order, uneven filling of the orbitals or slight distortion can give a site a gradient or an asymmetry that the structure's symmetry forbids. Where it makes a site's atoms differ, the largest is given. An NQR line leaves out the hyperfine field of that order, which would split it.", "The remaining notes are on the crystal's structure and ground state.", "In our tests on oxides of divalent Mn or Ni, the gap in r²SCAN with a U was mostly too narrow, by up to 1.8 eV.", "r²SCAN+U can choose the wrong magnetic order, or give one to a crystal that really has none."], "caution": "Some of these results are doubtful; see the notes after them.", "values": {"sites": {"Ca": {"Vzz_1e21_V_per_m2": -0.03, "asymmetry": 0.0, "isotope": "43Ca", "quadrupole_coupling_size_MHz": 0.029, "highest_NQR_line_MHz": 0.006}, "Mg1": {"Vzz_1e21_V_per_m2": -1.87, "asymmetry": 0.0, "Vzz_axis": "along c (towards a neighbouring O)", "isotope": "25Mg", "quadrupole_coupling_size_MHz": 9.02, "highest_NQR_line_MHz": 2.71}, "Mg2": {"Vzz_1e21_V_per_m2": 0.138, "asymmetry": 0.0, "Vzz_axis": "along c (towards a neighbouring O)", "isotope": "25Mg", "quadrupole_coupling_size_MHz": 0.663, "highest_NQR_line_MHz": 0.199}, "Mg3": {"Vzz_1e21_V_per_m2": 0.32, "asymmetry": 0.1, "Vzz_axis": "at right angles to c (towards a neighbouring O)", "isotope": "25Mg", "quadrupole_coupling_size_MHz": 1.53, "highest_NQR_line_MHz": 0.457}, "Mg4": {"Vzz_1e21_V_per_m2": -1.94, "asymmetry": 0.1, "Vzz_axis": "at right angles to c (towards a neighbouring O)", "isotope": "25Mg", "quadrupole_coupling_size_MHz": 9.33, "highest_NQR_line_MHz": 2.79}, "Mg5": {"Vzz_1e21_V_per_m2": 0.23, "asymmetry": 0.65, "Vzz_axis": "at right angles to c", "isotope": "25Mg", "quadrupole_coupling_size_MHz": 1.09, "highest_NQR_line_MHz": 0.305}, "Mg6": {"Vzz_1e21_V_per_m2": 0.057, "asymmetry": 0.71, "Vzz_axis": "along c (towards a neighbouring O)", "isotope": "25Mg", "quadrupole_coupling_size_MHz": 0.277, "highest_NQR_line_MHz": 0.077}, "Mg7": {"Vzz_1e21_V_per_m2": -0.196, "asymmetry": 0.64, "Vzz_axis": "at 45° to its shortest bond (to O)", "isotope": "25Mg", "quadrupole_coupling_size_MHz": 0.942, "highest_NQR_line_MHz": 0.265}, "Mg8": {"Vzz_1e21_V_per_m2": -0.023, "asymmetry": 0.46, "Vzz_axis": "at right angles to c (towards a neighbouring O)", "isotope": "25Mg", "quadrupole_coupling_size_MHz": 0.113, "highest_NQR_line_MHz": 0.033}, "Ni": {"Vzz_1e21_V_per_m2": 0.96, "asymmetry": 0.0, "isotope": "61Ni", "quadrupole_coupling_size_MHz": 3.78, "highest_NQR_line_MHz": 1.89}, "O1": {"Vzz_1e21_V_per_m2": -2.62, "asymmetry": 0.0, "isotope": "17O", "quadrupole_coupling_size_MHz": 1.62, "highest_NQR_line_MHz": 0.486}, "O2": {"Vzz_1e21_V_per_m2": 2.26, "asymmetry": 0.0, "isotope": "17O", "quadrupole_coupling_size_MHz": 1.4, "highest_NQR_line_MHz": 0.42}, "O3": {"Vzz_1e21_V_per_m2": 0.42, "asymmetry": 0.02, "isotope": "17O", "quadrupole_coupling_size_MHz": 0.258, "highest_NQR_line_MHz": 0.077}, "O4": {"Vzz_1e21_V_per_m2": -2.57, "asymmetry": 0.02, "isotope": "17O", "quadrupole_coupling_size_MHz": 1.59, "highest_NQR_line_MHz": 0.478}, "O5": {"Vzz_1e21_V_per_m2": 0.41, "asymmetry": 0.21, "isotope": "17O", "quadrupole_coupling_size_MHz": 0.253, "highest_NQR_line_MHz": 0.075}, "O6": {"Vzz_1e21_V_per_m2": 2.31, "asymmetry": 0.25, "isotope": "17O", "quadrupole_coupling_size_MHz": 1.43, "highest_NQR_line_MHz": 0.423}, "O7": {"Vzz_1e21_V_per_m2": -0.102, "asymmetry": 0.52, "isotope": "17O", "quadrupole_coupling_size_MHz": 0.063, "highest_NQR_line_MHz": 0.018}, "O8": {"Vzz_1e21_V_per_m2": 0.071, "asymmetry": 0.89, "isotope": "17O", "quadrupole_coupling_size_MHz": 0.044, "highest_NQR_line_MHz": 0.012}}}, "structure": {"cell": {"a": 8.453, "c": 8.453}, "sites": [["Ca", "1a", 0, 0, 0], ["Mg", "1b", 0, 0, 0.5], ["Mg", "1d", 0.5, 0.5, 0.5], ["Mg", "2e", 0, 0.5, 0.5], ["Mg", "2f", 0, 0.5, 0], ["Mg", "4j", 0.2536, 0.2536, 0], ["Mg", "4k", 0.2504, 0.2504, 0.5], ["Mg", "8s", 0.2531, 0, 0.2529], ["Mg", "8t", 0.2509, 0.5, 0.2498], ["Ni", "1c", 0.5, 0.5, 0], ["O", "2g", 0, 0, 0.2626], ["O", "2h", 0.5, 0.5, 0.2516], ["O", "4i", 0, 0.5, 0.252], ["O", "4l", 0.2628, 0, 0], ["O", "4m", 0.2522, 0, 0.5], ["O", "4n", 0.251, 0.5, 0], ["O", "4o", 0.2508, 0.5, 0.5], ["O", "8r", 0.2502, 0.2502, 0.2497]], "relaxed_in": "r²SCAN+U (U = 2.4 eV on Ni)", "starting_structure": "a calculated one from the Materials Project"}, "ground_state": {"method": "r²SCAN+U", "program": "our DFT code", "energy_above_hull_meV_per_atom": 17, "magnetic_order": "ferromagnetic", "kind_of_order_is_decided_in_this_method": false}, "notes_on_the_results": {"notes": ["Where the asymmetry is near 1, Vzz's sign and axis say little.", "The remaining notes are on the crystal's structure and ground state.", "The magnetic order is undecided, since the lowest states are too close to rank with confidence. The spins lie 8.5 Å or more apart and hardly couple, so they would be paramagnetic at all but the lowest temperatures.", "The gap depends on the order: in r²SCAN+U and on the same k-points, another state, with opposed spins and no net moment, has a gap that is 0.06 eV wider."]}, "run_times": {"this_property": ["Our DFT code, r²SCAN+U single point with electric field gradients (64 atoms, 128 k-points, spin-polarised): 2.2 min on 16 vCPUs (Intel Xeon)."]}}